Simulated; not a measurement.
{"formula": "BaYCuTe3", "space_group": "Cmcm", "property": "point defect", "of": {"defect": "K on Ba's site"}, "method": {"name": "r²SCAN+rVV10 supercell at one k-point, searched from several starting structures in PBEsol, corrected for its size, and set against HSE06's band edges", "program": "VASP 6.6.1, with our DFT code for the band edges and the permittivity, and pydefect 0.10.1 for the correction", "known_error": "Twenty-four acceptors' levels were 0.26 eV from measured ones on average, and mostly too deep; formation energies were 0.5 eV off for Schottky and Frenkel pairs, nearly all in halides, and a like calculation of neutral oxygen vacancies was 0.8 eV off."}, "notes": ["Charges from +1 to −1 were calculated, in a supercell of 48 atoms whose images lie 9.9 Å apart. There, at one mean-value k-point, away from Γ, VASP relaxed eight defect structures with PBEsol, and then, with r²SCAN+rVV10, the best at each charge that the defect held. A relaxation stops, often at its first step in the second functional, once it is predicted to gain under 4 meV more in the first or 8 meV in the second, and that gain is counted. One that runs out of steps may have up to 50 meV left. The size correction (after Kumagai and Oba) uses a static permittivity of 13.5 to 17.6 by axis.", "Only the nearest neighbours are listed, so longer bonds may be left out.", "The remaining notes are on the crystal's structure and ground state.", "r²SCAN+rVV10 puts Cu's and Ag's filled d levels too high, so such a compound's gap is typically 0.6 to 1.1 eV too narrow, and can close.", "With spin–orbit coupling a gap in r²SCAN+rVV10 is usually too narrow, so it needn't be nearer the real one than the gap without."], "structure": {"cell": {"a": 4.41, "b": 14.79, "c": 11.355}, "sites": [["Ba", "4c", 0, 0.2507, 0.25], ["Y", "4a", 0, 0, 0], ["Cu", "4c", 0, 0.5334, 0.25], ["Te", "4c", 0, 0.9306, 0.25], ["Te", "8f", 0, 0.3625, 0.5613]], "relaxed_in": "r²SCAN+rVV10", "starting_structure": "a measured one from the Crystallography Open Database"}, "values": {"host_band_gap_eV": 1.16, "stable_charges": [0, -1], "transition_levels": [{"charges": "0/-1", "above_valence_band_eV": 0.02, "below_conduction_band_eV": 1.14, "kind": "shallow acceptor"}], "formation_energy_with_fermi_level_at_valence_band_top_eV": {"0": 0.35, "-1": 0.37}, "formation_energy_with_fermi_level_in_mid_gap_eV": -0.21, "growth_for_these_energies": {"favours_the_defect": "most", "chemical_potentials_from_elements_at_0_K_eV": {"K": -2.26, "Ba": -4.35}, "in_equilibrium_with": ["solid CuTe from the Materials Project", "solid KYTe₂ from the Materials Project"]}}, "ground_state": {"method": "r²SCAN+rVV10", "program": "our DFT code", "energy_above_hull_meV_per_atom": 0, "magnetic_order": "none"}, "notes_on_the_results": {"notes": ["Aligned by the mean electrostatic potential, HSE06's valence-band top lies 0.36 eV below r²SCAN+rVV10's, and its conduction-band bottom 0.06 eV above r²SCAN+rVV10's, whose gap is 0.74 eV with the supercell's settings. These values leave out spin–orbit coupling, which narrows the ground state's gap by 0.19 eV. Unless it is said below, a deep level stays put while those edges move, so its depth changes by that edge's shift.", "The level (0/−1) is shallow: no deeper state of its hole was found by a search that began in PBEsol, and a hydrogen-like model with a calculated band mass of 0.41 free-electron masses binds it by roughly 0.023 eV.", "At a charge of −1, it has 8 Te at 3.45 to 3.94 Å and 3 Cu at 3.89 to 4.26 Å, where Ba had 8 Te at 3.46 to 3.90 Å and 3 Cu at 3.90 to 4.18 Å.", "With the Fermi level less than 0.79 eV below the conduction-band bottom its energy is below zero, so it would form until it had pushed the Fermi level back."]}, "run_times": {"this_property": ["Our DFT code, r²SCAN single point, 2 runs (12 atoms): 10 s (24 k-points) and 18 s (120 k-points) on 4 vCPUs (AMD EPYC).", "Our DFT code, r²SCAN single point with band energies (12 atoms, 80 k-points, bands at 82 k-points): 15 s on 16 vCPUs (AMD EPYC).", "Our DFT code, r²SCAN single point with band energies (12 atoms, 80 k-points, bands at 17 k-points): 11 s on 4 vCPUs (AMD EPYC).", "Our DFT code, HSE06 single point with band energies (12 atoms, 48 k-points, bands at 1 k-point): 3.0 min on 16 vCPUs (AMD EPYC).", "Our DFT code, HSE06 single point (12 atoms, 48 k-points): 2.6 min on 16 vCPUs (AMD EPYC).", "Our DFT code, r²SCAN single point with band energies (12 atoms, 81 k-points, bands at 4 k-points): 20 s on 4 vCPUs (AMD EPYC).", "Our DFT code, r²SCAN DFPT Γ-point phonons, permittivity and Born charges with their ground state (12 atoms, 80 k-points, 605-point k-mesh for the density and further k-points of its own for the field's response): 2.7 min on 16 vCPUs (AMD EPYC).", "pydefect, finite-size charge corrections, 7 runs: 2 to 4 s each on 4 vCPUs (AMD EPYC), summing to 21 s.", "Its runs, timed or not, include those on the perfect crystal, and any on an element, but not those behind its hull of competing phases."]}}